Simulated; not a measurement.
{"formula": "RbAlP2S7", "space_group": "C2", "property": "spin–orbit splittings at the band edges", "method": {"name": "r²SCAN with spin–orbit coupling", "program": "dft", "known_error": "In our tests on 11 semiconductors with no atom heavier than tellurium, r²SCAN's split-off energies were typically 5% under the measured ones (in Carrier and Wei, arXiv:cond-mat/0403409), while its gaps are usually too narrow, and its spin splittings have had only one test against measurement (Sakano et al., arXiv:1205.3005)."}, "notes": ["The bands, and so the gap, were made self-consistent with spin–orbit coupling, with no atom moved.", "Coordinates of k are in the reciprocal axes of the conventional cell.", "The remaining notes are on the crystal's structure and ground state.", "The gap in r²SCAN+rVV10 is typically 20 to 30% too narrow, by our tests."], "structure": {"cell": {"a": 8.555, "b": 9.579, "c": 6.436, "beta": 97.3}, "sites": [["Rb", "2a", 0, 0, 0], ["Al", "2b", 0, 0.596, 0.5], ["P", "4c", 0.2017, 0.2483, 0.5767], ["S", "2b", 0, 0.1165, 0.5], ["S", "4c", 0.1422, 0.4218, 0.7262], ["S", "4c", 0.1608, 0.623, 0.2224], ["S", "4c", 0.1833, 0.7683, 0.6764]], "relaxed_in": "r²SCAN+rVV10", "starting_structure": "a calculated one from the Open Quantum Materials Database"}, "values": {"r²SCAN_gap_without_the_coupling_eV": 2.95, "r²SCAN_gap_with_the_coupling_eV": 2.95, "valence_top_at": "near k = (0, 0.17, 0)", "conduction_bottom_at": "near k = (0.08, 0, −0.13)", "valence_spin_splitting_meV": 1, "valence_spin_splitting_coefficient_α_eV_Å": "under 0.05", "conduction_spin_splitting_meV": 4, "conduction_spin_splitting_coefficient_α_eV_Å": "under 0.05"}, "ground_state": {"method": "r²SCAN+rVV10", "program": "dft", "energy_above_hull_meV_per_atom": 0, "magnetic_order": "none"}, "notes_on_the_results": {"notes": ["Without the coupling, neither edge is a threefold level that lies clear of the other bands, so no split-off energy is given.", "Spins at the valence edge: the band's two branches lie 1.2 meV apart. The edge lies 0.109 Å⁻¹ from Γ, where time reversal makes them meet, and under 1 meV higher than the band there. Near Γ they have no splitting that is linear in k, or one with a coefficient under 0.05 eV Å. The fit gives about 0.034, which is too small to be resolved here.", "Spins at the conduction edge: the band's two branches lie 4.3 meV apart. The edge lies 0.130 Å⁻¹ from Γ, where time reversal makes them meet, and 1.5 meV lower than the band there. Near Γ they have no splitting that is linear in k, or one with a coefficient under 0.05 eV Å. The fit gives about 0.027, which is too small to be resolved here."]}, "run_times": {"this_property": ["r²SCAN single point, 2 runs (11 atoms): 12 s (36 k-points) and 29 s (150 k-points) on 4 vCPUs (Intel Xeon).", "r²SCAN single point with band energies (11 atoms, 36 k-points, bands at 100 k-points): 8 s on 16 vCPUs (Intel Xeon).", "r²SCAN single point with band energies, 2 runs (11 atoms, 36 k-points): 17 s (bands at 15 k-points) and 23 s (bands at 31 k-points) on 4 vCPUs (Intel Xeon).", "r²SCAN+SOC single point with band energies (11 atoms, 36 k-points, with a search for the band edges over many further k-points): 25 s on 16 vCPUs (Intel Xeon).", "Together these used 14 vCPU-minutes."]}}